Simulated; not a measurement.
{"material": "amorphous Y₀.₆B₀.₄O₁.₂₉N₀.₁₄ on 4H-SiC", "family": "amorphous insulators on GaN and silicon carbide", "design": {"channel": "4H-SiC", "host": "Y", "guest": "B", "share": 0.4, "nitrogen": 0.1}, "what": "one periodic stack of amorphous Y₀.₆B₀.₄O₁.₂₉N₀.₁₄ and 4H-SiC(0001), with two interfaces", "formula": "Y26B17C120H24N7O66Si120", "method": "Quenched from the melt with the learned potential PET-MAD, and partly relaxed in r²SCAN with the channel's inner planes held. The barriers use this stack's line-up, HSE06 edges for the channel, and dielectric-dependent PBE0 edges for the vibrating glass. The channel is two mirrored halves, whose backs are capped with hydrogen and face each other across a gap.", "check_against_measurements": {"summary": "Barriers for holes were compared with 18 photoemission values from three groups, mostly of simple oxides on GaN. A change of insulator within one group's values was 0.63 eV off, against 1.03 eV for predicting no change, but among the metal oxides alone it was hardly better than predicting no change. Barriers for electrons failed the same check (1.6 eV off, no better than no change), and oxynitrides, the interface's own dipole and the other properties are unchecked.", "properties": {"barrier for holes": {"bar": "missed, with an error in a change of 0.63 eV, where 0.5 was allowed and predicting no change gives 1.03", "least_change_taken_as_resolved": "0.65 eV"}}, "failed": {"barrier for electrons": "an error in a change of 1.63 eV, against a bar of 0.50 and 1.60 for predicting no change"}}, "known_limit": "Against 12 measured cases on GaN and SiC, ten of this method's conduction edges were within about 0.8 eV, as often high as low. MgO's was about 3 eV too low, and that of an oxide of Al and Ti 1.5 eV too high. So a change in the barrier for electrons between insulators was no better than predicting none.", "caveats": ["By our own rule, a cell is partly crystallised if its cations' strongest Bragg peak is over half a perfect crystal's. Glassy ones have 0.15 to 0.4 of it, and some lie between.", "The hybrid's gaps of these glasses can miss those of real films by about 2 eV either way. Silica's is 9.9 eV against a measured 8.9 (Afanas'ev and Stesmans, 2000), and MgO's barriers on GaN are 2.3 eV for holes and 0.1 for electrons, against a measured 1.2 and 2.8 (Supardan and colleagues, 2019)."], "quench_ps": 13.8, "partly_crystallised": false, "strongest_bragg_peak_of_the_cations": 0.267, "barriers_ev": {"electrons": 1.356, "holes": 1.498}, "r2scan_gap_at_one_k_point_ev": 2.506, "largest_force_left_ev_angstrom": 0.105, "structure_from_learned_potential": {"lattice_angstrom": [[9.228, 5.328, 0.0], [-9.228, 5.328, 0.0], [0.0, 0.0, 45.078]], "sites_fractional": [["Si", 0.9923, 0.4897, 0.6081], ["Si", 0.1678, 0.826, 0.6083], ["Si", 0.0049, 0.0039, 0.6099], ["Si", 0.1714, 0.3378, 0.6059], ["Si", 0.3256, 0.6608, 0.6062], ["Si", 0.3357, 0.1671, 0.6093], ["Si", 0.4992, 0.5012, 0.6076], ["Si", 0.6629, 0.8347, 0.6072], ["Si", 0.5009, 0.9976, 0.6053], ["Si", 0.6617, 0.3315, 0.6107], ["Si", 0.8347, 0.6703, 0.6097], ["Si", 0.8343, 0.1679, 0.606], ["C", 0.1591, 0.6595, 0.5934], ["C", 0.3324, 0.9973, 0.5948], ["C", 0.1692, 0.1687, 0.5947], ["C", 0.335, 0.5017, 0.5924], ["C", 0.4951, 0.8291, 0.5929], ["C", 0.4997, 0.3334, 0.5944], ["C", 0.668, 0.6695, 0.5947], ["C", 0.8343, 0.9996, 0.5948], ["C", 0.6659, 0.1677, 0.5939], ["C", 0.8298, 0.4989, 0.5958], ["C", 0.0037, 0.835, 0.5956], ["C", 0.0014, 0.3319, 0.5928], ["Si", 0.1645, 0.6651, 0.5518], ["Si", 0.3327, 0.9996, 0.5522], ["Si", 0.1672, 0.1669, 0.5524], ["Si", 0.3339, 0.5004, 0.5513], ["Si", 0.499, 0.8321, 0.5514], ["Si", 0.5001, 0.3333, 0.5525], ["Si", 0.6671, 0.6671, 0.5524], ["Si", 0.8339, 0.9998, 0.5523], ["Si", 0.6665, 0.1676, 0.5519], ["Si", 0.8323, 0.4998, 0.5529], ["Si", 0.0006, 0.8335, 0.5528], ["Si", 0.0004, 0.3334, 0.5514], ["C", 0.1667, 0.5, 0.5382], ["C", 0.3333, 0.8333, 0.5382], ["C", 0.1667, 1.0, 0.5382], ["C", 0.3333, 0.3333, 0.5382], ["C", 0.5, 0.6667, 0.5382], ["C", 0.5, 0.1667, 0.5382], ["C", 0.6667, 0.5, 0.5382], ["C", 0.8333, 0.8333, 0.5382], ["C", 0.6667, 1.0, 0.5382], ["C", 0.8333, 0.3333, 0.5382], ["C", 0.0, 0.6667, 0.5382], ["C", 0.0, 0.1667, 0.5382], ["Si", 0.1667, 0.5, 0.4962], ["Si", 0.3333, 0.8333, 0.4962], ["Si", 0.1667, 1.0, 0.4962], ["Si", 0.3333, 0.3333, 0.4962], ["Si", 0.5, 0.6667, 0.4962], ["Si", 0.5, 0.1667, 0.4962], ["Si", 0.6667, 0.5, 0.4962], ["Si", 0.8333, 0.8333, 0.4962], ["Si", 0.6667, 1.0, 0.4962], ["Si", 0.8333, 0.3333, 0.4962], ["Si", 0.0, 0.6667, 0.4962], ["Si", 0.0, 0.1667, 0.4962], ["C", 0.1667, 0.6667, 0.4822], ["C", 0.3333, 0.0, 0.4822], ["C", 0.1667, 0.1667, 0.4822], ["C", 0.3333, 0.5, 0.4822], ["C", 0.5, 0.8333, 0.4822], ["C", 0.5, 0.3333, 0.4822], ["C", 0.6667, 0.6667, 0.4822], ["C", 0.8333, 0.0, 0.4822], ["C", 0.6667, 0.1667, 0.4822], ["C", 0.8333, 0.5, 0.4822], ["C", 0.0, 0.8333, 0.4822], ["C", 0.0, 0.3333, 0.4822], ["Si", 0.1667, 0.6667, 0.4404], ["Si", 0.3333, 0.0, 0.4404], ["Si", 0.1667, 0.1667, 0.4404], ["Si", 0.3333, 0.5, 0.4404], ["Si", 0.5, 0.8333, 0.4404], ["Si", 0.5, 0.3333, 0.4404], ["Si", 0.6667, 0.6667, 0.4404], ["Si", 0.8333, 0.0, 0.4404], ["Si", 0.6667, 0.1667, 0.4404], ["Si", 0.8333, 0.5, 0.4404], ["Si", 0.0, 0.8333, 0.4404], ["Si", 0.0, 0.3333, 0.4404], ["C", 1.0, 0.5, 0.4265], ["C", 0.1667, 0.8333, 0.4265], ["C", 0.0, 0.0, 0.4265], ["C", 0.1667, 0.3333, 0.4265], ["C", 0.3333, 0.6667, 0.4265], ["C", 0.3333, 0.1667, 0.4265], ["C", 0.5, 0.5, 0.4265], ["C", 0.6667, 0.8333, 0.4265], ["C", 0.5, 1.0, 0.4265], ["C", 0.6667, 0.3333, 0.4265], ["C", 0.8333, 0.6667, 0.4265], ["C", 0.8333, 0.1667, 0.4265], ["Si", 1.0, 0.5, 0.3845], ["Si", 0.1667, 0.8333, 0.3845], ["Si", 0.0, 0.0, 0.3845], ["Si", 0.1667, 0.3333, 0.3845], ["Si", 0.3333, 0.6667, 0.3845], ["Si", 0.3333, 0.1667, 0.3845], ["Si", 0.5, 0.5, 0.3845], ["Si", 0.6667, 0.8333, 0.3845], ["Si", 0.5, 1.0, 0.3845], ["Si", 0.6667, 0.3333, 0.3845], ["Si", 0.8333, 0.6667, 0.3845], ["Si", 0.8333, 0.1667, 0.3845], ["C", 0.1667, 0.6667, 0.3705], ["C", 0.3333, 0.0, 0.3705], ["C", 0.1667, 0.1667, 0.3705], ["C", 0.3333, 0.5, 0.3705], ["C", 0.5, 0.8333, 0.3705], ["C", 0.5, 0.3333, 0.3705], ["C", 0.6667, 0.6667, 0.3705], ["C", 0.8333, 0.0, 0.3705], ["C", 0.6667, 0.1667, 0.3705], ["C", 0.8333, 0.5, 0.3705], ["C", 0.0, 0.8333, 0.3705], ["C", 0.0, 0.3333, 0.3705], ["H", 0.1667, 0.6667, 0.3468], ["H", 0.3333, 0.0, 0.3468], ["H", 0.1667, 0.1667, 0.3468], ["H", 0.3333, 0.5, 0.3468], ["H", 0.5, 0.8333, 0.3468], ["H", 0.5, 0.3333, 0.3468], ["H", 0.6667, 0.6667, 0.3468], ["H", 0.8333, 0.0, 0.3468], ["H", 0.6667, 0.1667, 0.3468], ["H", 0.8333, 0.5, 0.3468], ["H", 0.0, 0.8333, 0.3468], ["H", 0.0, 0.3333, 0.3468], ["Si", 0.0063, 0.5078, 0.9985], ["Si", 0.175, 0.8414, 0.0005], ["Si", 0.0048, 0.0082, 0.9991], ["Si", 0.175, 0.3447, 0.9999], ["Si", 0.3379, 0.6734, 0.003], ["Si", 0.3354, 0.1716, 0.9996], ["Si", 0.4995, 0.5019, 0.0017], ["Si", 0.6638, 0.8382, 0.9997], ["Si", 0.4981, 0.9983, 0.9995], ["Si", 0.6677, 0.3345, 0.9973], ["Si", 0.8334, 0.6706, 0.9972], ["Si", 0.8351, 0.1683, 0.998], ["C", 0.1694, 0.6721, 0.0142], ["C", 0.3371, 0.0061, 0.0144], ["C", 0.1698, 0.1734, 0.0137], ["C", 0.3371, 0.5061, 0.0155], ["C", 0.5016, 0.8383, 0.016], ["C", 0.5036, 0.3365, 0.0134], ["C", 0.6685, 0.6704, 0.0128], ["C", 0.8356, 0.003, 0.013], ["C", 0.6675, 0.1678, 0.0119], ["C", 0.835, 0.5033, 0.0117], ["C", 0.0029, 0.837, 0.0117], ["C", 0.0022, 0.3373, 0.0123], ["Si", 0.1666, 0.6675, 0.0561], ["Si", 0.3342, 0.0011, 0.056], ["Si", 0.167, 0.1678, 0.0556], ["Si", 0.3339, 0.5007, 0.0568], ["Si", 0.5007, 0.8346, 0.0567], ["Si", 0.5009, 0.3336, 0.0556], ["Si", 0.6673, 0.6673, 0.0554], ["Si", 0.8338, 0.0008, 0.0553], ["Si", 0.6668, 0.1668, 0.0549], ["Si", 0.8333, 0.5004, 0.0547], ["Si", 0.0002, 0.8337, 0.0551], ["Si", 0.9999, 0.3336, 0.0551], ["C", 0.1667, 0.5, 0.0697], ["C", 0.3333, 0.8333, 0.0697], ["C", 0.1667, 1.0, 0.0697], ["C", 0.3333, 0.3333, 0.0697], ["C", 0.5, 0.6667, 0.0697], ["C", 0.5, 0.1667, 0.0697], ["C", 0.6667, 0.5, 0.0697], ["C", 0.8333, 0.8333, 0.0697], ["C", 0.6667, 1.0, 0.0697], ["C", 0.8333, 0.3333, 0.0697], ["C", 0.0, 0.6667, 0.0697], ["C", 0.0, 0.1667, 0.0697], ["Si", 0.1667, 0.5, 0.1117], ["Si", 0.3333, 0.8333, 0.1117], ["Si", 0.1667, 1.0, 0.1117], ["Si", 0.3333, 0.3333, 0.1117], ["Si", 0.5, 0.6667, 0.1117], ["Si", 0.5, 0.1667, 0.1117], ["Si", 0.6667, 0.5, 0.1117], ["Si", 0.8333, 0.8333, 0.1117], ["Si", 0.6667, 1.0, 0.1117], ["Si", 0.8333, 0.3333, 0.1117], ["Si", 0.0, 0.6667, 0.1117], ["Si", 0.0, 0.1667, 0.1117], ["C", 0.1667, 0.6667, 0.1257], ["C", 0.3333, 0.0, 0.1257], ["C", 0.1667, 0.1667, 0.1257], ["C", 0.3333, 0.5, 0.1257], ["C", 0.5, 0.8333, 0.1257], ["C", 0.5, 0.3333, 0.1257], ["C", 0.6667, 0.6667, 0.1257], ["C", 0.8333, 0.0, 0.1257], ["C", 0.6667, 0.1667, 0.1257], ["C", 0.8333, 0.5, 0.1257], ["C", 0.0, 0.8333, 0.1257], ["C", 0.0, 0.3333, 0.1257], ["Si", 0.1667, 0.6667, 0.1676], ["Si", 0.3333, 0.0, 0.1676], ["Si", 0.1667, 0.1667, 0.1676], ["Si", 0.3333, 0.5, 0.1676], ["Si", 0.5, 0.8333, 0.1676], ["Si", 0.5, 0.3333, 0.1676], ["Si", 0.6667, 0.6667, 0.1676], ["Si", 0.8333, 0.0, 0.1676], ["Si", 0.6667, 0.1667, 0.1676], ["Si", 0.8333, 0.5, 0.1676], ["Si", 0.0, 0.8333, 0.1676], ["Si", 0.0, 0.3333, 0.1676], ["C", 1.0, 0.5, 0.1814], ["C", 0.1667, 0.8333, 0.1814], ["C", 0.0, 0.0, 0.1814], ["C", 0.1667, 0.3333, 0.1814], ["C", 0.3333, 0.6667, 0.1814], ["C", 0.3333, 0.1667, 0.1814], ["C", 0.5, 0.5, 0.1814], ["C", 0.6667, 0.8333, 0.1814], ["C", 0.5, 1.0, 0.1814], ["C", 0.6667, 0.3333, 0.1814], ["C", 0.8333, 0.6667, 0.1814], ["C", 0.8333, 0.1667, 0.1814], ["Si", 1.0, 0.5, 0.2234], ["Si", 0.1667, 0.8333, 0.2234], ["Si", 0.0, 0.0, 0.2234], ["Si", 0.1667, 0.3333, 0.2234], ["Si", 0.3333, 0.6667, 0.2234], ["Si", 0.3333, 0.1667, 0.2234], ["Si", 0.5, 0.5, 0.2234], ["Si", 0.6667, 0.8333, 0.2234], ["Si", 0.5, 1.0, 0.2234], ["Si", 0.6667, 0.3333, 0.2234], ["Si", 0.8333, 0.6667, 0.2234], ["Si", 0.8333, 0.1667, 0.2234], ["C", 0.1667, 0.6667, 0.2374], ["C", 0.3333, 0.0, 0.2374], ["C", 0.1667, 0.1667, 0.2374], ["C", 0.3333, 0.5, 0.2374], ["C", 0.5, 0.8333, 0.2374], ["C", 0.5, 0.3333, 0.2374], ["C", 0.6667, 0.6667, 0.2374], ["C", 0.8333, 0.0, 0.2374], ["C", 0.6667, 0.1667, 0.2374], ["C", 0.8333, 0.5, 0.2374], ["C", 0.0, 0.8333, 0.2374], ["C", 0.0, 0.3333, 0.2374], ["H", 0.1667, 0.6667, 0.2611], ["H", 0.3333, 0.0, 0.2611], ["H", 0.1667, 0.1667, 0.2611], ["H", 0.3333, 0.5, 0.2611], ["H", 0.5, 0.8333, 0.2611], ["H", 0.5, 0.3333, 0.2611], ["H", 0.6667, 0.6667, 0.2611], ["H", 0.8333, 0.0, 0.2611], ["H", 0.6667, 0.1667, 0.2611], ["H", 0.8333, 0.5, 0.2611], ["H", 0.0, 0.8333, 0.2611], ["H", 0.0, 0.3333, 0.2611], ["O", 0.9829, 0.3929, 0.91], ["Y", 0.0958, 0.4565, 0.7186], ["Y", 0.9594, 0.1082, 0.8487], ["Y", 0.2453, 0.7553, 0.7793], ["Y", 0.4693, 0.41, 0.7446], ["O", 0.8398, 0.1856, 0.6422], ["O", 0.232, 0.7177, 0.6907], ["O", 0.0169, 0.0241, 0.9628], ["Y", 0.0779, 0.9208, 0.9271], ["O", 0.643, 0.8778, 0.7435], ["O", 0.1924, 0.3669, 0.6427], ["Y", 0.4429, 0.7356, 0.7159], ["O", 0.3655, 0.5001, 0.9208], ["O", 0.2215, 0.6334, 0.8764], ["Y", 0.2503, 0.2439, 0.6829], ["B", 0.2628, 0.5031, 0.658], ["B", 0.586, 0.9258, 0.6573], ["O", 0.479, 0.3206, 0.6969], ["O", 0.8372, 0.1627, 0.9611], ["Y", 0.7639, 0.3192, 0.7639], ["O", 0.9379, 0.2606, 0.749], ["O", 0.1732, 0.1552, 0.9049], ["O", 0.6997, 0.7224, 0.879], ["O", 0.3371, 0.1702, 0.9637], ["N", 0.294, 0.6409, 0.6444], ["B", 0.7995, 0.4063, 0.8526], ["O", 0.8593, 0.5499, 0.86], ["O", 0.3508, 0.6888, 0.9662], ["O", 0.864, 0.6565, 0.706], ["O", 0.8908, 0.4365, 0.8004], ["O", 0.5856, 0.9424, 0.6868], ["Y", 0.2848, 0.5535, 0.8397], ["O", 0.5647, 0.6151, 0.7123], ["B", 0.9039, 0.2932, 0.888], ["O", 0.9032, 0.939, 0.7105], ["N", 0.2259, 0.2574, 0.7342], ["O", 0.0339, 0.7072, 0.9103], ["O", 0.848, 0.8727, 0.7842], ["Y", 0.8544, 0.5102, 0.9313], ["O", 0.6655, 0.3319, 0.9605], ["B", 0.3441, 0.4521, 0.9494], ["O", 0.9516, 0.904, 0.8674], ["Y", 0.4868, 0.1316, 0.6813], ["B", 0.9937, 0.9447, 0.7889], ["B", 0.4816, 0.8116, 0.9534], ["O", 0.3567, 0.4173, 0.7896], ["O", 0.8369, 0.6814, 0.6459], ["O", 0.1114, 0.6291, 0.82], ["Y", 0.7963, 0.0751, 0.717], ["O", 0.0829, 0.8972, 0.7764], ["N", 0.3177, 0.9749, 0.9173], ["Y", 0.0971, 0.7329, 0.8643], ["Y", 0.6299, 0.6718, 0.9292], ["O", 0.4929, 0.5072, 0.6433], ["O", 0.0874, 0.3991, 0.8135], ["B", 0.2338, 0.72, 0.6612], ["N", 0.8417, 0.3031, 0.8613], ["N", 0.4743, 0.9638, 0.9606], ["O", 0.343, 0.1625, 0.6451], ["O", 0.1863, 0.3001, 0.8625], ["B", 0.3392, 0.943, 0.9471], ["Y", 0.1255, 0.278, 0.7767], ["B", 0.4093, 0.0026, 0.8916], ["Y", 0.6093, 0.1156, 0.8442], ["N", 0.2038, 0.3773, 0.9621], ["O", 0.602, 0.0893, 0.7827], ["O", 0.2749, 0.4843, 0.6873], ["O", 0.8792, 0.1509, 0.8945], ["O", 0.4778, 0.4918, 0.9643], ["O", 0.0214, 0.0145, 0.6457], ["Y", 0.012, 0.8617, 0.6789], ["Y", 0.7608, 0.7539, 0.741], ["O", 0.6473, 0.8555, 0.6435], ["O", 0.0549, 0.08, 0.8034], ["O", 0.0239, 0.5286, 0.9626], ["O", 0.3844, 0.9462, 0.7508], ["O", 0.6481, 0.4754, 0.9111], ["O", 0.6186, 0.1409, 0.7286], ["Y", 0.2432, 0.0562, 0.7445], ["O", 0.8253, 0.672, 0.9603], ["O", 0.7364, 0.0149, 0.8322], ["O", 0.9485, 0.5231, 0.7351], ["O", 0.1775, 0.8, 0.6453], ["B", 0.5158, 0.0868, 0.7559], ["O", 0.8409, 0.8942, 0.9143], ["Y", 0.2101, 0.5966, 0.9241], ["O", 0.4005, 0.3001, 0.8807], ["B", 0.9127, 0.3132, 0.6583], ["O", 0.2651, 0.6136, 0.7481], ["O", 0.6512, 0.3254, 0.6472], ["O", 0.5775, 0.6232, 0.7776], ["B", 0.8498, 0.5603, 0.7279], ["O", 0.478, 0.7949, 0.9214], ["B", 0.8309, 0.84, 0.8856], ["Y", 0.6455, 0.5231, 0.6757], ["O", 0.4033, 0.7548, 0.8075], ["O", 0.2361, 0.0259, 0.6967], ["B", 0.2551, 0.2545, 0.8822], ["O", 0.2032, 0.8643, 0.9631], ["O", 0.4726, 0.2032, 0.7591], ["O", 0.513, 0.9877, 0.6423], ["O", 0.9251, 0.2963, 0.6876], ["B", 0.4821, 0.5378, 0.7991], ["Y", 0.4744, 0.2519, 0.926], ["Y", 0.6808, 0.0166, 0.9264], ["O", 0.5026, 0.5669, 0.8291], ["B", 0.021, 0.4832, 0.8118], ["O", 0.3639, 0.9593, 0.8633], ["Y", 0.0335, 0.2065, 0.9341], ["Y", 0.6108, 0.4969, 0.863], ["N", 0.6289, 0.8356, 0.9628], ["Y", 0.6302, 0.8774, 0.7936], ["O", 0.6592, 0.3426, 0.8396], ["O", 0.5618, 0.1013, 0.8956], ["O", 0.9741, 0.4497, 0.6445], ["O", 0.7224, 0.5003, 0.744]]}, "structure_after_r2scan": {"lattice_angstrom": [[9.228, 5.328, 0.0], [-9.228, 5.328, 0.0], [0.0, 0.0, 45.078]], "sites_fractional": [["Si", 0.9907, 0.4874, 0.608], ["Si", 0.1672, 0.8239, 0.6083], ["Si", 0.004, 0.0014, 0.6104], ["Si", 0.1695, 0.3344, 0.6059], ["Si", 0.325, 0.6584, 0.6066], ["Si", 0.3346, 0.1637, 0.6095], ["Si", 0.4981, 0.498, 0.6086], ["Si", 0.6623, 0.8322, 0.6072], ["Si", 0.5004, 0.9957, 0.6054], ["Si", 0.6608, 0.329, 0.6105], ["Si", 0.8331, 0.6668, 0.61], ["Si", 0.8331, 0.165, 0.6062], ["C", 0.1587, 0.6573, 0.5936], ["C", 0.3318, 0.995, 0.5948], ["C", 0.1681, 0.1658, 0.5949], ["C", 0.3343, 0.4991, 0.5929], ["C", 0.4945, 0.827, 0.593], ["C", 0.4984, 0.3309, 0.5946], ["C", 0.6666, 0.6667, 0.5951], ["C", 0.8338, 0.9974, 0.595], ["C", 0.6654, 0.1654, 0.5939], ["C", 0.829, 0.4969, 0.5956], ["C", 0.0023, 0.8324, 0.596], ["C", 0.0001, 0.3296, 0.5929], ["Si", 0.1644, 0.6646, 0.5518], ["Si", 0.3327, 0.9992, 0.5523], ["Si", 0.1671, 0.1664, 0.5525], ["Si", 0.334, 0.5, 0.5516], ["Si", 0.4986, 0.8316, 0.5515], ["Si", 0.4998, 0.3329, 0.5527], ["Si", 0.6668, 0.6665, 0.5526], ["Si", 0.8339, 0.9994, 0.5524], ["Si", 0.6663, 0.1672, 0.552], ["Si", 0.8322, 0.4995, 0.5529], ["Si", 0.0005, 0.8331, 0.553], ["Si", 0.0002, 0.333, 0.5515], ["C", 0.1667, 0.5, 0.5382], ["C", 0.3333, 0.8333, 0.5382], ["C", 0.1667, 1.0, 0.5382], ["C", 0.3333, 0.3333, 0.5382], ["C", 0.5, 0.6667, 0.5382], ["C", 0.5, 0.1667, 0.5382], ["C", 0.6667, 0.5, 0.5382], ["C", 0.8333, 0.8333, 0.5382], ["C", 0.6667, 1.0, 0.5382], ["C", 0.8333, 0.3333, 0.5382], ["C", 0.0, 0.6667, 0.5382], ["C", 0.0, 0.1667, 0.5382], ["Si", 0.1667, 0.5, 0.4962], ["Si", 0.3333, 0.8333, 0.4962], ["Si", 0.1667, 1.0, 0.4962], ["Si", 0.3333, 0.3333, 0.4962], ["Si", 0.5, 0.6667, 0.4962], ["Si", 0.5, 0.1667, 0.4962], ["Si", 0.6667, 0.5, 0.4962], ["Si", 0.8333, 0.8333, 0.4962], ["Si", 0.6667, 1.0, 0.4962], ["Si", 0.8333, 0.3333, 0.4962], ["Si", 0.0, 0.6667, 0.4962], ["Si", 0.0, 0.1667, 0.4962], ["C", 0.1667, 0.6667, 0.4822], ["C", 0.3333, 0.0, 0.4822], ["C", 0.1667, 0.1667, 0.4822], ["C", 0.3333, 0.5, 0.4822], ["C", 0.5, 0.8333, 0.4822], ["C", 0.5, 0.3333, 0.4822], ["C", 0.6667, 0.6667, 0.4822], ["C", 0.8333, 0.0, 0.4822], ["C", 0.6667, 0.1667, 0.4822], ["C", 0.8333, 0.5, 0.4822], ["C", 0.0, 0.8333, 0.4822], ["C", 0.0, 0.3333, 0.4822], ["Si", 0.1667, 0.6667, 0.4404], ["Si", 0.3333, 0.0, 0.4404], ["Si", 0.1667, 0.1667, 0.4404], ["Si", 0.3333, 0.5, 0.4404], ["Si", 0.5, 0.8333, 0.4404], ["Si", 0.5, 0.3333, 0.4404], ["Si", 0.6667, 0.6667, 0.4404], ["Si", 0.8333, 0.0, 0.4404], ["Si", 0.6667, 0.1667, 0.4404], ["Si", 0.8333, 0.5, 0.4404], ["Si", 0.0, 0.8333, 0.4404], ["Si", 0.0, 0.3333, 0.4404], ["C", 1.0, 0.5, 0.4265], ["C", 0.1667, 0.8333, 0.4265], ["C", 0.0, 0.0, 0.4265], ["C", 0.1667, 0.3333, 0.4265], ["C", 0.3333, 0.6667, 0.4265], ["C", 0.3333, 0.1667, 0.4265], ["C", 0.5, 0.5, 0.4265], ["C", 0.6667, 0.8333, 0.4265], ["C", 0.5, 1.0, 0.4265], ["C", 0.6667, 0.3333, 0.4265], ["C", 0.8333, 0.6667, 0.4265], ["C", 0.8333, 0.1667, 0.4265], ["Si", 1.0, 0.5, 0.3845], ["Si", 0.1667, 0.8333, 0.3845], ["Si", 0.0, 0.0, 0.3845], ["Si", 0.1667, 0.3333, 0.3845], ["Si", 0.3333, 0.6667, 0.3845], ["Si", 0.3333, 0.1667, 0.3845], ["Si", 0.5, 0.5, 0.3845], ["Si", 0.6667, 0.8333, 0.3845], ["Si", 0.5, 1.0, 0.3845], ["Si", 0.6667, 0.3333, 0.3845], ["Si", 0.8333, 0.6667, 0.3845], ["Si", 0.8333, 0.1667, 0.3845], ["C", 0.1667, 0.6667, 0.3705], ["C", 0.3333, 0.0, 0.3705], ["C", 0.1667, 0.1667, 0.3705], ["C", 0.3333, 0.5, 0.3705], ["C", 0.5, 0.8333, 0.3705], ["C", 0.5, 0.3333, 0.3705], ["C", 0.6667, 0.6667, 0.3705], ["C", 0.8333, 0.0, 0.3705], ["C", 0.6667, 0.1667, 0.3705], ["C", 0.8333, 0.5, 0.3705], ["C", 0.0, 0.8333, 0.3705], ["C", 0.0, 0.3333, 0.3705], ["H", 0.1667, 0.6667, 0.3468], ["H", 0.3333, 0.0, 0.3468], ["H", 0.1667, 0.1667, 0.3468], ["H", 0.3333, 0.5, 0.3468], ["H", 0.5, 0.8333, 0.3468], ["H", 0.5, 0.3333, 0.3468], ["H", 0.6667, 0.6667, 0.3468], ["H", 0.8333, 0.0, 0.3468], ["H", 0.6667, 0.1667, 0.3468], ["H", 0.8333, 0.5, 0.3468], ["H", 0.0, 0.8333, 0.3468], ["H", 0.0, 0.3333, 0.3468], ["Si", 0.0043, 0.5048, 0.9989], ["Si", 0.1739, 0.8395, 0.0013], ["Si", 0.002, 0.0043, 0.9994], ["Si", 0.1719, 0.3415, 0.9997], ["Si", 0.3368, 0.6719, 0.0031], ["Si", 0.3319, 0.1695, 0.0], ["Si", 0.4973, 0.4987, 0.0015], ["Si", 0.6617, 0.834, 1.0], ["Si", 0.497, 0.0035, 0.9995], ["Si", 0.6672, 0.3333, 0.9981], ["Si", 0.8331, 0.6676, 0.9975], ["Si", 0.8328, 0.1659, 0.9987], ["C", 0.1685, 0.6698, 0.0143], ["C", 0.3345, 0.0052, 0.0151], ["C", 0.1667, 0.1711, 0.0139], ["C", 0.3356, 0.5045, 0.0154], ["C", 0.5004, 0.8388, 0.0152], ["C", 0.5017, 0.3345, 0.0136], ["C", 0.667, 0.6674, 0.0127], ["C", 0.8328, 0.9997, 0.0132], ["C", 0.6676, 0.168, 0.0128], ["C", 0.8344, 0.5019, 0.0122], ["C", 0.0013, 0.8346, 0.0122], ["C", 0.0004, 0.3351, 0.0125], ["Si", 0.1667, 0.667, 0.0561], ["Si", 0.3338, 0.0011, 0.0562], ["Si", 0.1664, 0.1674, 0.0556], ["Si", 0.3335, 0.5003, 0.0566], ["Si", 0.5003, 0.8349, 0.0563], ["Si", 0.5006, 0.3332, 0.0556], ["Si", 0.667, 0.6666, 0.0553], ["Si", 0.8331, 0.9999, 0.0553], ["Si", 0.6667, 0.1668, 0.0551], ["Si", 0.8332, 0.5001, 0.0549], ["Si", 0.9999, 0.8332, 0.0551], ["Si", 0.9997, 0.3331, 0.0551], ["C", 0.1667, 0.5, 0.0697], ["C", 0.3333, 0.8333, 0.0697], ["C", 0.1667, 1.0, 0.0697], ["C", 0.3333, 0.3333, 0.0697], ["C", 0.5, 0.6667, 0.0697], ["C", 0.5, 0.1667, 0.0697], ["C", 0.6667, 0.5, 0.0697], ["C", 0.8333, 0.8333, 0.0697], ["C", 0.6667, 1.0, 0.0697], ["C", 0.8333, 0.3333, 0.0697], ["C", 0.0, 0.6667, 0.0697], ["C", 0.0, 0.1667, 0.0697], ["Si", 0.1667, 0.5, 0.1117], ["Si", 0.3333, 0.8333, 0.1117], ["Si", 0.1667, 1.0, 0.1117], ["Si", 0.3333, 0.3333, 0.1117], ["Si", 0.5, 0.6667, 0.1117], ["Si", 0.5, 0.1667, 0.1117], ["Si", 0.6667, 0.5, 0.1117], ["Si", 0.8333, 0.8333, 0.1117], ["Si", 0.6667, 1.0, 0.1117], ["Si", 0.8333, 0.3333, 0.1117], ["Si", 0.0, 0.6667, 0.1117], ["Si", 0.0, 0.1667, 0.1117], ["C", 0.1667, 0.6667, 0.1257], ["C", 0.3333, 0.0, 0.1257], ["C", 0.1667, 0.1667, 0.1257], ["C", 0.3333, 0.5, 0.1257], ["C", 0.5, 0.8333, 0.1257], ["C", 0.5, 0.3333, 0.1257], ["C", 0.6667, 0.6667, 0.1257], ["C", 0.8333, 0.0, 0.1257], ["C", 0.6667, 0.1667, 0.1257], ["C", 0.8333, 0.5, 0.1257], ["C", 0.0, 0.8333, 0.1257], ["C", 0.0, 0.3333, 0.1257], ["Si", 0.1667, 0.6667, 0.1676], ["Si", 0.3333, 0.0, 0.1676], ["Si", 0.1667, 0.1667, 0.1676], ["Si", 0.3333, 0.5, 0.1676], ["Si", 0.5, 0.8333, 0.1676], ["Si", 0.5, 0.3333, 0.1676], ["Si", 0.6667, 0.6667, 0.1676], ["Si", 0.8333, 0.0, 0.1676], ["Si", 0.6667, 0.1667, 0.1676], ["Si", 0.8333, 0.5, 0.1676], ["Si", 0.0, 0.8333, 0.1676], ["Si", 0.0, 0.3333, 0.1676], ["C", 1.0, 0.5, 0.1814], ["C", 0.1667, 0.8333, 0.1814], ["C", 0.0, 0.0, 0.1814], ["C", 0.1667, 0.3333, 0.1814], ["C", 0.3333, 0.6667, 0.1814], ["C", 0.3333, 0.1667, 0.1814], ["C", 0.5, 0.5, 0.1814], ["C", 0.6667, 0.8333, 0.1814], ["C", 0.5, 1.0, 0.1814], ["C", 0.6667, 0.3333, 0.1814], ["C", 0.8333, 0.6667, 0.1814], ["C", 0.8333, 0.1667, 0.1814], ["Si", 1.0, 0.5, 0.2234], ["Si", 0.1667, 0.8333, 0.2234], ["Si", 0.0, 0.0, 0.2234], ["Si", 0.1667, 0.3333, 0.2234], ["Si", 0.3333, 0.6667, 0.2234], ["Si", 0.3333, 0.1667, 0.2234], ["Si", 0.5, 0.5, 0.2234], ["Si", 0.6667, 0.8333, 0.2234], ["Si", 0.5, 1.0, 0.2234], ["Si", 0.6667, 0.3333, 0.2234], ["Si", 0.8333, 0.6667, 0.2234], ["Si", 0.8333, 0.1667, 0.2234], ["C", 0.1667, 0.6667, 0.2374], ["C", 0.3333, 0.0, 0.2374], ["C", 0.1667, 0.1667, 0.2374], ["C", 0.3333, 0.5, 0.2374], ["C", 0.5, 0.8333, 0.2374], ["C", 0.5, 0.3333, 0.2374], ["C", 0.6667, 0.6667, 0.2374], ["C", 0.8333, 0.0, 0.2374], ["C", 0.6667, 0.1667, 0.2374], ["C", 0.8333, 0.5, 0.2374], ["C", 0.0, 0.8333, 0.2374], ["C", 0.0, 0.3333, 0.2374], ["H", 0.1667, 0.6667, 0.2611], ["H", 0.3333, 0.0, 0.2611], ["H", 0.1667, 0.1667, 0.2611], ["H", 0.3333, 0.5, 0.2611], ["H", 0.5, 0.8333, 0.2611], ["H", 0.5, 0.3333, 0.2611], ["H", 0.6667, 0.6667, 0.2611], ["H", 0.8333, 0.0, 0.2611], ["H", 0.6667, 0.1667, 0.2611], ["H", 0.8333, 0.5, 0.2611], ["H", 0.0, 0.8333, 0.2611], ["H", 0.0, 0.3333, 0.2611], ["O", 0.9673, 0.3725, 0.9108], ["Y", 0.0692, 0.4634, 0.7133], ["Y", 0.937, 0.1088, 0.8444], ["Y", 0.2106, 0.7039, 0.7765], ["Y", 0.4612, 0.3851, 0.7446], ["O", 0.8372, 0.1819, 0.6426], ["O", 0.1988, 0.6896, 0.6902], ["O", 0.0083, 0.0129, 0.9631], ["Y", 0.0694, 0.8999, 0.9286], ["O", 0.6202, 0.85, 0.7428], ["O", 0.1882, 0.3602, 0.6429], ["Y", 0.4311, 0.6994, 0.7149], ["O", 0.3596, 0.488, 0.9204], ["O", 0.2122, 0.6017, 0.876], ["Y", 0.2453, 0.2325, 0.6826], ["B", 0.2575, 0.4951, 0.658], ["B", 0.5734, 0.9101, 0.657], ["O", 0.4735, 0.3033, 0.6971], ["O", 0.8315, 0.1548, 0.962], ["Y", 0.7408, 0.2862, 0.764], ["O", 0.9158, 0.2475, 0.7454], ["O", 0.1628, 0.1339, 0.9057], ["O", 0.6849, 0.7043, 0.8775], ["O", 0.3282, 0.1708, 0.9642], ["N", 0.2908, 0.6353, 0.6451], ["B", 0.7883, 0.3853, 0.8535], ["O", 0.8517, 0.5283, 0.8615], ["O", 0.3503, 0.6854, 0.9658], ["O", 0.8645, 0.6441, 0.7079], ["O", 0.8622, 0.3878, 0.8018], ["O", 0.5602, 0.9119, 0.6867], ["Y", 0.2651, 0.5111, 0.839], ["O", 0.5597, 0.592, 0.7129], ["B", 0.8873, 0.2691, 0.8893], ["O", 0.8817, 0.9207, 0.71], ["N", 0.2205, 0.2364, 0.7326], ["O", 0.0384, 0.6884, 0.9101], ["O", 0.8144, 0.8708, 0.7851], ["Y", 0.8505, 0.4957, 0.9312], ["O", 0.6664, 0.3316, 0.9615], ["B", 0.3391, 0.4421, 0.949], ["O", 0.9179, 0.9047, 0.8602], ["Y", 0.4669, 0.1081, 0.6821], ["B", 0.9616, 0.9374, 0.7852], ["B", 0.4838, 0.7678, 0.9512], ["O", 0.3389, 0.3986, 0.7888], ["O", 0.8333, 0.6735, 0.6464], ["O", 0.0872, 0.5851, 0.8191], ["Y", 0.7689, 0.0501, 0.7163], ["O", 0.0244, 0.8695, 0.7697], ["N", 0.3062, 0.9603, 0.918], ["Y", 0.0949, 0.7038, 0.8639], ["Y", 0.6416, 0.661, 0.9279], ["O", 0.4922, 0.5005, 0.6444], ["O", 0.058, 0.3512, 0.815], ["B", 0.2207, 0.7072, 0.6608], ["N", 0.8278, 0.2791, 0.862], ["N", 0.4784, 0.0006, 0.9611], ["O", 0.3397, 0.1546, 0.6453], ["O", 0.1744, 0.2774, 0.8632], ["B", 0.3381, 0.9436, 0.9482], ["Y", 0.1158, 0.2779, 0.7709], ["B", 0.3915, 0.9857, 0.892], ["Y", 0.5861, 0.0963, 0.8446], ["N", 0.1978, 0.3708, 0.9617], ["O", 0.5777, 0.0624, 0.7829], ["O", 0.2637, 0.4739, 0.6876], ["O", 0.8604, 0.128, 0.8964], ["O", 0.4741, 0.4881, 0.9643], ["O", 0.0193, 0.0107, 0.6464], ["Y", 0.9984, 0.8501, 0.6791], ["Y", 0.7538, 0.7402, 0.743], ["O", 0.6437, 0.8485, 0.6436], ["O", 0.0416, 0.0756, 0.797], ["O", 0.0201, 0.522, 0.9629], ["O", 0.3527, 0.9148, 0.7539], ["O", 0.6431, 0.4612, 0.9115], ["O", 0.5871, 0.1042, 0.7292], ["Y", 0.2189, 0.0314, 0.7451], ["O", 0.8279, 0.6658, 0.9605], ["O", 0.7065, 0.9967, 0.8313], ["O", 0.9732, 0.5549, 0.7431], ["O", 0.1759, 0.796, 0.6454], ["B", 0.488, 0.0561, 0.757], ["O", 0.8525, 0.8588, 0.9117], ["Y", 0.1978, 0.5779, 0.9244], ["O", 0.3899, 0.2791, 0.8817], ["B", 0.8888, 0.31, 0.6582], ["O", 0.2436, 0.5657, 0.7461], ["O", 0.653, 0.3226, 0.6469], ["O", 0.5697, 0.5932, 0.7774], ["B", 0.8565, 0.5569, 0.7313], ["O", 0.4762, 0.7792, 0.9211], ["B", 0.8204, 0.8254, 0.8815], ["Y", 0.6457, 0.5049, 0.676], ["O", 0.3719, 0.711, 0.8049], ["O", 0.2261, 0.009, 0.6968], ["B", 0.2433, 0.2309, 0.8828], ["O", 0.2022, 0.858, 0.9644], ["O", 0.4512, 0.1764, 0.7601], ["O", 0.5101, 0.9822, 0.6425], ["O", 0.8761, 0.2955, 0.688], ["B", 0.4684, 0.5134, 0.7985], ["Y", 0.4693, 0.2348, 0.9275], ["Y", 0.6581, 0.015, 0.9295], ["O", 0.4869, 0.5388, 0.8286], ["B", 0.9946, 0.4383, 0.8125], ["O", 0.3435, 0.9344, 0.864], ["Y", 0.0265, 0.1903, 0.9339], ["Y", 0.5974, 0.4771, 0.8635], ["N", 0.6276, 0.823, 0.9623], ["Y", 0.6, 0.8563, 0.7937], ["O", 0.6476, 0.325, 0.8409], ["O", 0.5442, 0.0863, 0.8953], ["O", 0.9686, 0.4476, 0.6448], ["O", 0.7202, 0.4715, 0.7433]]}, "definitions": "The barrier for holes is the channel's valence edge less the insulator's, and that for electrons is the insulator's conduction edge less the channel's. By our own rule, the glass's valence edge passes over one filled level for every 20 anions, which in oxides usually puts it 0.2 to 0.7 eV under the highest, and with nitrogen can put it further. Its conduction edge passes over up to as many empty levels that are spread over fewer than ten atoms.", "run_times": ["r²SCAN and HSE06 on the channel's crystal (8 atoms): 8 s on 16 vCPUs (Intel Xeon).", "melt, quench and vibrations of the glass with PET-MAD, 6 runs (109 atoms): 1,598 to 2,166 s each on 4 vCPUs (AMD EPYC).", "r²SCAN relaxation of the glass in the DFT code, 6 runs (109 atoms): 165 to 963 s each on 16 vCPUs (AMD EPYC, Intel Xeon).", "levels of the glass in the DFT code, once with HSE06 and twice with dielectric-dependent PBE0, 6 runs (109 atoms): 217 to 630 s each on 16 vCPUs (AMD EPYC, Intel Xeon).", "melt and quench of the insulator on the channel with PET-MAD, 10 runs (284 atoms): 657 to 2,037 s each on 16 vCPUs (AMD EPYC, Intel Xeon).", "r²SCAN relaxation of the stack in the DFT code, 10 runs (380 atoms): 227 to 508 s each on 16 vCPUs (AMD EPYC, Intel Xeon)."]}